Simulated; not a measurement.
{"formula": "Co2Zn", "space_group": "I4/mmm", "property": "plasma frequency and Fermi velocity", "method": {"name": "r²SCAN", "program": "The DFT code and BoltzTraP2 26.3.1", "known_error": "In our tests on 28 metals, its plasma frequencies missed the measured ones by 13% in the median and were mostly too high, most of all in the magnets Fe and FeSn, at 1.7 and 2.6 times the measured."}, "notes": ["BoltzTraP2 interpolated the bands from 525 irreducible k-points. The sums over the Fermi surface are at 300 K, without spin–orbit coupling. The plasma frequency is Drude's, unscreened. All electrons are taken to have one mean free path λ, which isn't calculated. Correlations that make electrons heavier are left out.", "These are the figures of the magnetic order that is given, and can change much with that order.", "The remaining notes are on the crystal's structure and ground state.", "r²SCAN puts the magnetic metals Cr, Fe and Co too low in energy beside many of their compounds, so one that has been made can seem unstable, most of all where that element is among its competing phases.", "r²SCAN can give a metal moments that are too large, or that the real one lacks, and can choose the wrong order."], "caution": "The crystal's structure or ground state is in some doubt; see the notes after the results.", "values": {"plasma_frequency_eV": 6.8, "rms_fermi_velocity_1e5_m_per_s": 6.25, "resistivity_times_mean_free_path_1e-16_ohm_m2": 7.78, "lowest_plasma_frequency_eV": 6.24, "highest_plasma_frequency_eV": 7.06, "resistivity_times_mean_free_path_along_best_axis_1e-16_ohm_m2": 6.49, "resistivity_times_mean_free_path_along_worst_axis_1e-16_ohm_m2": 12.9, "spin_polarisation_of_current_percent": 49}, "structure": {"cell": {"a": 2.588, "c": 10.355}, "sites": [["Co", "4e", 0, 0, 0.3253], ["Zn", "2a", 0, 0, 0]], "relaxed_in": "r²SCAN", "starting_structure": "a calculated one from the Alexandria database"}, "ground_state": {"method": "r²SCAN", "program": "dft", "energy_above_hull_meV_per_atom": 50, "magnetic_order": "ferromagnetic"}, "notes_on_the_results": {"notes": ["The plasma frequency is 7.06 eV in the ab plane and 6.24 along c, with a root mean square of 6.80.", "The resistivity times λ is 6.49 × 10⁻¹⁶ Ω m² in the ab plane and 12.9 along c, with a harmonic mean of 7.78.", "The mean plasma frequency is 5.86 eV for the majority spin and 3.45 eV for the minority spin, which add in squares. In these sums the two spins have 0.15 and 0.37 states per eV and atom, with root-mean-square velocities of 10.1 and 3.75 × 10⁵ m/s. With one relaxation time, the current's spin polarisation is 49%, in favour of the majority spin.", "The remaining notes are on the crystal's structure and ground state.", "Learned potentials relaxed some other structures of this formula and put them higher, and DFT didn't calculate them, so one may still be lower."]}, "run_times": {"this_property": ["r²SCAN single point with band energies, 2 runs (3 atoms, 6,400 k-points, spin-polarised): 25 s (bands at 180 k-points) and 27 s (bands at 320 k-points) on 4 vCPUs (AMD EPYC).", "r²SCAN single point with band energies (3 atoms, 6,400 k-points, bands at 525 k-points, spin-polarised): 10 s on 16 vCPUs (AMD EPYC).", "BoltzTraP2, band interpolation and Boltzmann transport, 2 runs (3 atoms, 8 bands): 19 s (525 irreducible k-points) and 21 s (180 irreducible k-points) on 4 vCPUs (Intel Xeon).", "Together these used 8.8 vCPU-minutes."]}}